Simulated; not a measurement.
{"formula": "Ba2NiPt6Si", "space_group": "R-3m", "property": "relaxed structure and formation energy", "method": {"name": "r²SCAN", "program": "our DFT code", "known_error": "On alloys and other crystals with few anions or none in our tests, it missed measured formation enthalpies by 0.05 eV per atom and volumes by 1.5% on average. Its competing phases and elements may have used any of our builds. Put on one zero, their energies agreed within 0.13 meV per atom in nine of ten, but about one magnetic run in fifty ended in another state."}, "notes": ["A learned potential took the relaxation's first steps, and DFT finished it. No distortion of lower symmetry was looked for, except any that an order of spins or orbitals brings, so the crystal may be unstable against one.", "The values with spin–orbit coupling rest on a further run, with no atom moved. All the others leave it out. In our tests on six compounds, our DFT code and VASP differed by 0.01 eV per atom on average in the coupling's effect on the formation energy.", "The hull is built from a list of measured and predicted phases of these elements, in the same method. Most of those were relaxed by a learned potential and then loosely by DFT, which in a few left the potential's cell as it was.", "In our tests the cohesive energies of 22 transition metals missed by 0.4 eV per atom on average, and a compound carries its elements' errors in proportion.", "The states at the Fermi level are averaged over about 0.1 eV.", "The formation energy is relative to bcc Ba, ferromagnetic fcc Ni, fcc Pt and diamond Si.", "Our list of phases has no other structure of this formula, so none was compared."], "values": {"formation_energy_eV_per_atom": -0.686, "energy_above_hull_meV_per_atom": 66, "cohesive_energy_eV_per_atom": 5.43, "band_gap_eV": 0.0, "states_at_fermi_level_per_eV_per_atom": 0.39, "unenhanced_sommerfeld_coefficient_mJ_per_K2_per_mol_of_atoms": 0.91, "density_g_per_cm3": 12.37, "volume_Å3_per_atom": 20.56, "magnetic_order": "none", "formation_energy_with_spin_orbit_eV_per_atom": -0.652, "band_gap_with_spin_orbit_eV": 0.0, "states_at_fermi_level_with_spin_orbit_per_eV_per_atom": 0.38, "dimensions_of_bonding": 3, "is_polar": false, "nearest_neighbours_Å": {"Pt–Si": 2.44, "Ni–Pt": 2.47, "Ba–Ni": 2.99}, "neighbours": {"Ba": "1 Ni at 2.99 Å and 12 Pt (3 at 3.19, 3 at 3.32 and 6 at 3.72 Å)", "Ni": "6 Pt at 2.47 Å and 2 Ba at 2.99 Å", "Pt": "1 Si at 2.44 Å, 1 Ni at 2.47 Å, 4 Pt (2 at 2.71 and 2 at 2.73 Å) and 4 Ba (1 at 3.19, 1 at 3.32 and 2 at 3.72 Å)", "Si": "6 Pt at 2.44 Å"}, "shortest_distances_of_other_pairs_Å": {"Ba–Si": 3.96}, "lowest_mixture_of_other_formulas": [{"formula": "BaPt2", "space_group": "Fd-3m", "share_of_atoms": 0.5, "formation_energy_eV_per_atom": -0.863, "structure_is_from": "the Materials Project"}, {"formula": "Pt2Si", "space_group": "I4/mmm", "share_of_atoms": 0.25, "formation_energy_eV_per_atom": -0.769, "structure_is_from": "the Materials Project"}, {"formula": "Ni3Pt", "space_group": "Pm-3m", "share_of_atoms": 0.133, "formation_energy_eV_per_atom": -0.09, "structure_is_from": "the Materials Project"}, {"formula": "Ba2Pt4Si", "space_group": "I-4m2", "share_of_atoms": 0.117, "formation_energy_eV_per_atom": -0.989, "structure_is_from": "our own calculations"}], "energy_above_that_mixture_meV_per_atom": 66}, "structure": {"cell": {"a": 6.824, "c": 15.294}, "sites": [["Ba", "6c", 0, 0, 0.1958], ["Ni", "3a", 0, 0, 0], ["Pt", "18h", 0.1323, 0.8677, 0.6224], ["Si", "3b", 0, 0, 0.5]], "relaxed_in": "r²SCAN", "before_relaxation": {"source": "a calculated one from the Alexandria database", "space_group": "R-3m", "cell": {"a": 6.894, "c": 15.471}, "sites": [["Ba", "6c", 0, 0, 0.1963], ["Ni", "3a", 0, 0, 0], ["Pt", "18h", 0.1323, 0.8677, 0.6222], ["Si", "3b", 0, 0, 0.5]]}}, "notes_on_the_results": {"notes": ["No lower state came from starting with parallel or opposed spins. The first, coarse run had moments, which died in the relaxation."]}, "run_times": {"relaxation_and_ground_state": ["The learned potential PET-OMat, first guess at the structure, which DFT may not use (10 atoms): 13 s on 4 vCPUs (AMD EPYC).", "Our DFT code, r²SCAN single point, 8 runs (10 atoms): from 10 s (50 k-points, spin-polarised) to 26 s (175 k-points, spin-polarised, light settings) on 4 vCPUs (Intel Xeon), summing to 2.4 min.", "Our DFT code, r²SCAN single point, 3 runs (20 atoms, spin-polarised, light settings): from 23 s to 42 s (both of those: 108 k-points) on 16 vCPUs, summing to 99 s.", "Our DFT code, r²SCAN relaxation, 3 runs (10 atoms): from 12 s (8×8×8 k-mesh, 4 steps) to 33 s (6×6×6 k-mesh, spin-polarised, 5 steps) on 16 vCPUs, summing to 62 s.", "Our DFT code, r²SCAN single point with band energies (10 atoms, 6×6×6 k-mesh, bands at 116 k-points): 7 s on 16 vCPUs (AMD EPYC).", "Our DFT code, r²SCAN single point with density of states (10 atoms, 108 k-points, 864-point k-mesh for the density of states): 30 s on 4 vCPUs (Intel Xeon).", "Our DFT code, r²SCAN+SOC single point with density of states (10 atoms, 108 k-points, 864-point k-mesh for the density of states): 18 s on 16 vCPUs (AMD EPYC).", "Together these used 62 vCPU-minutes."]}}